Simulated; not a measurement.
{"formula": "CePaSi2O8", "space_group": "I-4m2", "property": "relaxed structure and formation energy", "method": {"name": "r²SCAN", "program": "dft", "known_error": "On compounds of Pa to Cm in our tests, with or without rVV10, it missed over 50 measured formation enthalpies by 0.07 to 0.08 eV per atom and 147 volumes by 2.2% on average. Its competing phases and elements may have used any of our builds. Put on one zero, their energies agreed within 0.13 meV per atom in nine of ten, but about one magnetic run in fifty ended in another state."}, "notes": ["A learned potential took the relaxation's first steps, and DFT finished it. No distortion of lower symmetry was looked for, except any that an order of spins or orbitals brings, so the crystal may be unstable against one.", "The values with spin–orbit coupling rest on a further run, with no atom moved and the spins started along c. All the others leave it out. With Pa to Cm we haven't tested the coupling's effect on the formation energy against measurement, and it can differ much between functionals and between programs.", "The hull is built from a list of measured and predicted phases of these elements, in the same method. Most of those were relaxed by a learned potential and then loosely by DFT, which in a few left the potential's cell as it was.", "In our tests the cohesive energies of Th to Cm missed by up to 1 eV per atom.", "A label such as Si1 counts that element's sites, in the structure's order.", "Our list of phases has no other structure of this formula, so none was compared.", "Few compounds of Pa have been made, so a missing competing phase is likelier than usual.", "r²SCAN leaves the 4f electron of trivalent Ce at the Fermi level, which can make an insulator a metal. A partly filled 4f shell has several states in r²SCAN, and a calculation can end in one that is up to 0.1 eV per atom above the lowest.", "Protactinium has no stable isotope, so this crystal is radioactive.", "Beside the open 4f shell of trivalent Ce, Eu or Yb, the gap in r²SCAN usually opens at the 4f levels, and was 4 to 8 times too narrow in our tests on five oxides.", "r²SCAN can choose the wrong magnetic order, or give one to a crystal that really has none.", "The moment on Ce is the spin alone, without the orbital moment, which opposes the spin and is usually larger."], "caution": "Some of these results are doubtful; see the notes after them.", "values": {"formation_energy_eV_per_atom": -3.46, "energy_above_hull_meV_per_atom": 35, "cohesive_energy_eV_per_atom": 6.99, "band_gap_eV": 0.1, "gap_is_direct": false, "least_direct_gap_eV": 0.14, "density_g_per_cm3": 5.96, "volume_Å3_per_atom": 12.89, "magnetic_order": "ferromagnetic", "kind_of_order_is_decided_in_this_method": false, "net_moment_μB_per_formula_unit": 1.0, "formation_energy_with_spin_orbit_eV_per_atom": -3.468, "band_gap_with_spin_orbit_eV": 0.09, "dimensions_of_bonding": 3, "is_polar": false, "nearest_neighbours_Å": {"Si–O": 1.63, "Pa–O": 2.29, "Ce–O": 2.35}, "neighbours": {"Ce": "8 O (4 at 2.35 and 4 at 2.48 Å)", "Pa": "8 O (4 at 2.29 and 4 at 2.37 Å) [distorted PaO₈ triangular dodecahedron]", "Si1": "4 O at 1.64 Å [SiO₄ tetrahedron, angles 104 to 112°]", "Si2": "4 O at 1.63 Å [SiO₄ tetrahedron, angles 97 to 116°]", "O1": "1 Si at 1.64 Å, 1 Pa at 2.29 Å and 1 Ce at 2.48 Å", "O2": "1 Si at 1.63 Å, 1 Ce at 2.35 Å and 1 Pa at 2.37 Å"}, "shortest_distances_of_other_pairs_Å": {"Ce–Si": 3.12, "Pa–Si": 3.12, "Ce–Pa": 3.85, "Si–Si": 3.85}, "lowest_mixture_of_other_formulas": [{"formula": "SiO2", "space_group": "P3_221", "share_of_atoms": 0.5, "formation_energy_eV_per_atom": -3.021, "structure_is_from": "the Materials Project"}, {"formula": "CePaO4", "space_group": "R-3m", "share_of_atoms": 0.5, "formation_energy_eV_per_atom": -3.968, "structure_is_from": "Alexandria"}], "energy_above_that_mixture_meV_per_atom": 35}, "structure": {"cell": {"a": 7.042, "c": 6.238}, "sites": [["Ce", "2a", 0, 0, 0], ["Pa", "2c", 0, 0.5, 0.25], ["Si", "2b", 0, 0, 0.5], ["Si", "2d", 0, 0.5, 0.75], ["O", "8i", 0.1837, 0, 0.6616], ["O", "8i", 0.3268, 0, 0.0767]], "relaxed_in": "r²SCAN", "before_relaxation": {"source": "a calculated one from the Alexandria database", "space_group": "I-4m2", "cell": {"a": 7.073, "c": 6.285}, "sites": [["Ce", "2a", 0, 0, 0], ["Pa", "2c", 0, 0.5, 0.25], ["Si", "2b", 0, 0, 0.5], ["Si", "2d", 0, 0.5, 0.75], ["O", "8i", 0.1835, 0, 0.6632], ["O", "8i", 0.3254, 0, 0.0767]]}}, "notes_on_the_results": {"notes": ["Opposed spins lay about as low or lower in the rougher runs, and that order may not have been relaxed in the structure by which parallel spins then gained, so the kind of order isn't decided.", "Through its 8 O, Ce shares edges with 4 Pa and 2 Si, and corners with 4 Si. Through its 8 O, Pa shares edges with 4 Ce and 2 Si, and corners with 4 Si. Through its 4 O, Si1 shares edges with 2 Ce, and corners with 4 Pa. Through its 4 O, Si2 shares edges with 2 Pa, and corners with 4 Ce.", "The formation energy is relative to fcc Ce, tetragonal Pa, diamond Si and O₂ molecules.", "A distortion to a lower symmetry shifts atoms by up to 0.01 Å, which is averaged out in the structure that is given.", "The band gap is indirect, from the zone-boundary point k = (0.5, 0.5, 0) to the zone-boundary point k = (0.5, 0, 0.5). Both edges of the gap belong to the majority spin. The least direct gap within one spin lies at a point near k = (0.34, 0.34, 0.5). Here k is in the reciprocal axes of the conventional cell.", "Spin–orbit coupling changes the gap by at most a third, and on average narrows the direct gaps by under a third of the least one, so the bands are taken not to be inverted by it."]}, "run_times": {"relaxation_and_ground_state": ["The learned potential PET-MAD, first guess at the structure, which DFT may not use (12 atoms): 11 s on 4 vCPUs (AMD EPYC).", "r²SCAN single point, 11 runs (spin-polarised): from 48 s (12 atoms, 72 k-points, light settings) to 4.4 min (24 atoms, 54 k-points, light settings) on 4 vCPUs (Intel Xeon), summing to 17 min.", "r²SCAN single point, 2 runs (12 atoms, 576 k-points, spin-polarised): 56 to 73 s each on 16 vCPUs (Intel Xeon).", "r²SCAN relaxation, 3 runs (12 atoms, spin-polarised): from 97 s (256 k-points, 7 steps) to 4.8 min (256 k-points, 11 steps) on 16 vCPUs (Intel Xeon), summing to 9.3 min.", "r²SCAN single point (12 atoms, 5×5×5 k-mesh, light settings): 14 s on 4 vCPUs (Intel Xeon).", "r²SCAN single point, 6 runs (spin-polarised): from 22 s (24 atoms, 64 k-points, light settings) to 43 s (48 atoms, 3×3×3 k-mesh, light settings) on 16 vCPUs (Intel Xeon), summing to 3.1 min.", "r²SCAN relaxation, 5 runs (24 atoms, spin-polarised): from 51 s (144 k-points, 2 steps) to 97 s (144 k-points, 7 steps) on 16 vCPUs (Intel Xeon), summing to 5.8 min.", "r²SCAN single point with band energies, 2 runs (12 atoms, 256 k-points, spin-polarised): 33 s (bands at 51 k-points) and 41 s (bands at 242 k-points) on 16 vCPUs (Intel Xeon).", "r²SCAN single point with band energies (12 atoms, 72 k-points, bands at 17 k-points, spin-polarised): 36 s on 4 vCPUs (Intel Xeon).", "r²SCAN+SOC single point with band energies, 2 runs (12 atoms, 72 k-points): 38 s (bands at 17 k-points) and 62 s (with a search for the band edges over many further k-points) on 16 vCPUs (Intel Xeon).", "Together these used 7.4 vCPU-hours."]}}